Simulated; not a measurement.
{"formula": "V2B3", "space_group": "Cmcm", "property": "core-level shift in X-ray photoemission", "of": {"line": "V 2p", "reference": "vanadium, in space group 229"}, "method": {"name": "r²SCAN without spin–orbit coupling, with a core electron lifted to the Fermi level on one atom in a supercell of 90 atoms, and the valence electrons relaxed (ΔSCF). Our own script subtracts the reference crystal's result", "program": "VASP 6.6.1", "known_error": "In our tests on 43 lines of metals it missed the measured shifts by 0.3 eV on average, and Pd's and Pt's in intermetallics were about 0.6 too high."}, "notes": ["The sites of V are numbered as the structure lists them, and a value without a site is the mean over its atoms.", "A positive shift is a higher binding energy than the reference's. The initial-state part is from the level's depth in the ground state, and the screening part is positive where the hole is screened less well than in the reference. Satellites, vibrations and surfaces are left out.", "The level's depth is from the crystal's own cell, and the screening part from two runs of the supercell with the same settings, with the hole and without. There the hole's atom is a species of its own, and the others may have softer PAW files.", "The reference was calculated at its measured structure."], "values": {"binding_energy_from_the_fermi_level_eV": 513.09, "binding_energy_shift_eV": 0.99, "initial_state_part_eV": 0.95, "screening_part_eV": 0.03, "binding_energy_from_the_fermi_level_by_site_eV": {"V1": 513.29, "V2": 512.88}, "binding_energy_shift_by_site_eV": {"V1": 1.19, "V2": 0.78}, "initial_state_part_by_site_eV": {"V1": 1.23, "V2": 0.67}, "screening_part_by_site_eV": {"V1": -0.04, "V2": 0.11}, "counted_from": "the Fermi level", "reference_counted_from": "the Fermi level"}, "structure": {"cell": {"a": 3.022, "b": 18.337, "c": 2.97}, "sites": [["V", "4c", 0, 0.0706, 0.25], ["V", "4c", 0, 0.7949, 0.25], ["B", "4c", 0, 0.3823, 0.25], ["B", "4c", 0, 0.4764, 0.25], ["B", "4c", 0, 0.669, 0.25]], "relaxed_in": "r²SCAN", "starting_structure": "a measured one from the Crystallography Open Database"}, "ground_state": {"method": "r²SCAN", "program": "our DFT code", "energy_above_hull_meV_per_atom": 0, "magnetic_order": "none"}, "run_times": {"this_property": ["VASP, r²SCAN ground state with its core levels, 2 runs: 14 s (1 atom, 25×25×25 k-mesh) and 93 s (10 atoms, 1,056 k-points) on 16 vCPUs.", "VASP, r²SCAN ΔSCF core-level binding energy from a ground state and a core-hole run, 3 runs: from 2.9 min (27 atoms, 4×4×4 k-mesh) to 23 min (90 atoms, 36 k-points) on 16 vCPUs, summing to 47 min.", "Together these used 13 vCPU-hours.", "Its runs, timed or not, include those on its reference."]}}